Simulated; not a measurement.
{"formula": "Zn2RuCl8", "space_group": "P-1", "property": "band gap", "method": {"name": "HSE06, without phonons or spin–orbit coupling", "program": "dft", "known_error": "In our one test on a magnet of a 4d or 5d metal HSE06's gap was about 2 eV wider than the measured one, and in 44 magnetic insulators of 3d metals it missed by 0.7 eV on average."}, "notes": ["Whether the gap is direct is judged in the zone of the magnetic cell, which is twice as large as the crystal's primitive cell and folds its bands.", "The remaining notes are on the crystal's structure and ground state.", "r²SCAN+rVV10 can choose the wrong magnetic order, or give one to a crystal that really has none."], "caution": "The crystal's structure or ground state is in some doubt; see the notes after the results.", "values": {"band_gap_eV": 1.84, "gap_type": "direct", "least_direct_gap_eV": 1.84}, "structure": {"cell": {"a": 6.037, "b": 6.686, "c": 6.86, "alpha": 64.29, "beta": 89.49, "gamma": 89.7}, "sites": [["Zn", "2i", 0.4764, 0.7214, 0.288], ["Ru", "1a", 0, 0, 0], ["Cl", "2i", 0.1644, 0.6503, 0.1161], ["Cl", "2i", 0.1701, 0.1114, 0.6666], ["Cl", "2i", 0.3152, 0.105, 0.1294], ["Cl", "2i", 0.3527, 0.6175, 0.6389]], "relaxed_in": "r²SCAN+rVV10", "starting_structure": "a calculated one from the Alexandria database"}, "ground_state": {"method": "r²SCAN+rVV10", "program": "dft", "energy_above_hull_meV_per_atom": 23, "band_gap_eV": 0.52, "magnetic_order": "antiferromagnetic"}, "notes_on_the_results": {"notes": ["The remaining notes are on the crystal's structure and ground state.", "The crystal's relaxation began in space group C2/m with 11 atoms in the primitive cell, and didn't keep that symmetry.", "The ground state leaves out spin–orbit coupling, which is strong on Ru, and can change or remove the moments, and with them the order and any gap."]}, "run_times": {"this_property": ["HSE06 single point with band energies (22 atoms, 18 k-points, bands at 9 k-points, spin-polarised): 79 s on 16 vCPUs (Intel Xeon)."]}}